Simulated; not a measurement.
{"formula": "LaAlTeO6", "space_group": "P-31c", "property": "Bader charges", "method": {"name": "r²SCAN, with Bader's analysis of the density", "program": "our DFT code", "known_error": "In our tests on over 100 crystals, our DFT code's and VASP's mean charges of an element differed by 0.01 e in the median, and by about 0.3 e at most, in perchlorates, where our DFT code's match a calculation with all the electrons."}, "notes": ["A Bader charge is not an oxidation state: in a salt it's usually smaller, and in an alloy it also counts how the atoms share the space.", "Our own script averages the atoms' charges, and gives any maximum of the density on a bond between two like atoms of a non-metal or metalloid to those atoms.", "The values leave out spin–orbit coupling.", "The remaining notes are on the crystal's structure and ground state.", "The gap in r²SCAN is typically 20 to 30% too narrow, by our tests."], "structure": {"cell": {"a": 5.069, "c": 10.484}, "sites": [["La", "2b", 0, 0, 0], ["Al", "2c", "1/3", "2/3", 0.25], ["Te", "2d", "2/3", "1/3", 0.25], ["O", "12i", 0.0018, 0.3771, 0.1478]], "relaxed_in": "r²SCAN", "starting_structure": "a calculated one from the Alexandria database"}, "values": {"mean_charges_e": {"La": 2.32, "Al": 2.59, "Te": 3.45, "O": -1.39}, "mean_basin_volumes_Å3": {"La": 19.1, "Al": 3.2, "Te": 8.4, "O": 14.3}}, "ground_state": {"method": "r²SCAN", "program": "our DFT code", "energy_above_hull_meV_per_atom": 0, "magnetic_order": "none"}, "run_times": {"this_property": ["Our DFT code, r²SCAN single point with Bader charges (18 atoms, 256 k-points): 17 s on 4 vCPUs (AMD EPYC)."]}}